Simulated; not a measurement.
{"formula": "Ba2YInTe5", "space_group": "Cmc2_1", "property": "an insulator's band gap by Slater's half-occupation idea, a semilocal stand-in for GW", "method": {"name": "the DFT-1/2 method, starting from the crystal as relaxed in r²SCAN+rVV10", "program": "VASP 6.6.1; Quantum ESPRESSO 7.5 for the free atoms' tabulated potentials", "run_in": "PBEsol-1/2", "in_general": "Ferreira, Marques and Teles's method (2008) adds to PBEsol the change in an atom's potential on losing half an electron, cut off to give the widest gap. It is self-consistent, without spin–orbit coupling. Against Tran and Blaha's measured gaps (2017), ours average 0.3 eV too wide for 32 semiconductors (at worst 1.0), and too narrow for five wide-gap oxides (0.5), seven wide-gap halides (1.0), and copper(I) oxide and halides (0.9). Quantum ESPRESSO's atomic code gives that change in the potential, and VASP the levels. Our own scripts trim the change, add it to the PAW data, choose the shells and radii, and find the band edges.", "caveats": ["Its base functional and its rule for d shells were kept here partly because the alternatives overshot measured gaps further, and this crystal may have been among those compared."]}, "values": {"band_gap_in_PBEsol-1/2_in_eV": 1.46, "excess_of_the_least_direct_gap_over_the_band_gap_in_PBEsol-1/2_in_eV": 0}, "structure": {"cell": {"a": 4.545, "b": 20.228, "c": 14.189}, "sites": [["Ba", "4a", 0, 0.1191, 0], ["Ba", "4a", 0, 0.1304, 0.3663], ["Y", "4a", 0, 0.2088, 0.6642], ["In", "4a", 0, 0.444, 0.249], ["Te", "4a", 0, 0.049, 0.6316], ["Te", "4a", 0, 0.2922, 0.0207], ["Te", "4a", 0, 0.3097, 0.3174], ["Te", "4a", 0, 0.3563, 0.681], ["Te", "4a", 0, 0.4956, 0.921]], "relaxed_in": "r²SCAN+rVV10", "starting_structure": "a measured one from the Crystallography Open Database"}, "notes_on_the_results": {"notes": ["Band gap in PBEsol-1/2, by VASP, on the structure that r²SCAN+rVV10 gave: 1.46 eV, direct, at Γ.", "In plain PBEsol, the valence top's projection on the atoms' orbitals is 93% Te p. Half an electron was taken from Te 5p.", "The radius was scanned on a coarser k-mesh, where plain PBEsol gives a gap of 0.65 eV. With Te 5p's potential cut off at 1.81, 2.12 and 2.47 Å, the gap is 1.28, 1.45 and 1.34 eV, so 2.15 Å was taken, at the peak of a curve through those.", "With the correction, the projection is 94% Te p at the valence top, and 52% In s, 29% Te p and 11% Te s at the conduction bottom. Only 60% of the bottom projects on the atoms' orbitals, so much of it lies outside their spheres, which those shares don't show.", "Band gap in r²SCAN+rVV10 itself, by our DFT code in the ground state: 1.06 eV, direct, at Γ."]}, "run_times": {"this_calculation": ["VASP, PBEsol-1/2 ground state and band-edge search, with the coarser runs that choose the correction (18 atoms, 20 k-points): 7.4 min on 16 vCPUs (AMD EPYC)."]}}